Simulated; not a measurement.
{"formula": "RhNb3S6", "space_group": "P-1", "property": "relaxed structure and formation energy", "method": {"name": "r²SCAN", "program": "dft", "known_error": "On compounds other than oxides and halides in our tests, it missed measured formation enthalpies by 0.06 eV per atom and volumes by 1.6% on average. Its competing phases and elements may have used any of our builds. Put on one zero, their energies agreed within 0.13 meV per atom in nine of ten, but about one magnetic run in fifty ended in another state."}, "notes": ["A learned potential took the relaxation's first steps, and DFT finished it. No distortion of lower symmetry was looked for, except any that an order of spins or orbitals brings, so the crystal may be unstable against one.", "The hull is built from a list of measured and predicted phases of these elements, in the same method. Most of those were relaxed by a learned potential and then loosely by DFT, which in a few left the potential's cell as it was.", "In our tests the cohesive energies of 22 transition metals missed by 0.4 eV per atom on average, and a compound carries its elements' errors in proportion.", "The states at the Fermi level are averaged over about 0.1 eV.", "A label such as Nb1 counts that element's sites, in the structure's order.", "The formation energy is relative to fcc Rh, bcc Nb and orthorhombic S₈."], "values": {"formation_energy_eV_per_atom": -1.103, "energy_above_hull_meV_per_atom": 90, "cohesive_energy_eV_per_atom": 5.35, "band_gap_eV": 0.0, "states_at_fermi_level_per_eV_per_atom": 0.25, "unenhanced_sommerfeld_coefficient_mJ_per_K2_per_mol_of_atoms": 0.59, "density_g_per_cm3": 5.33, "volume_Å3_per_atom": 17.89, "magnetic_order": "none", "dimensions_of_bonding": 3, "is_polar": false, "nearest_neighbours_Å": {"Rh–S": 2.38, "Nb–S": 2.41}, "neighbours": {"Rh": "6 S (2 at 2.38, 2 at 2.41 and 2 at 2.46 Å) and 2 Nb at 3.07 Å [RhS₆ octahedron, angles 87 to 93°]", "Nb1": "6 S (2 at 2.48 and 4 at 2.50 Å) and 4 Nb (2 at 3.22 and 2 at 3.32 Å) [NbS₆ octahedron, angles 84 to 96°]", "Nb2": "6 S at 2.41 to 2.68 Å, 3 Nb (1 at 2.92, 1 at 3.22 and 1 at 3.32 Å) and 1 Rh at 3.07 Å [NbS₆ octahedron, uneven bonds, angles 79 to 106°]", "S1": "1 Rh at 2.38 Å and 3 Nb (1 at 2.43, 1 at 2.48 and 1 at 2.68 Å)", "S2": "1 Rh at 2.41 Å and 3 Nb (1 at 2.50, 1 at 2.52 and 1 at 2.60 Å)", "S3": "3 Nb (1 at 2.41, 1 at 2.44 and 1 at 2.50 Å) and 1 Rh at 2.46 Å"}, "lowest_mixture_of_other_formulas": [{"formula": "RhNb4S8", "space_group": "P6_3/mmc", "share_of_atoms": 0.959, "formation_energy_eV_per_atom": -1.218, "structure_is_by_analogy": true}, {"formula": "Rh17S15", "space_group": "Pm-3m", "share_of_atoms": 0.021, "formation_energy_eV_per_atom": -0.553, "structure_is_from": "the Materials Project"}, {"formula": "NbRh3", "space_group": "P6_3/mmc", "share_of_atoms": 0.02, "formation_energy_eV_per_atom": -0.582, "structure_is_from": "the Materials Project"}], "energy_above_that_mixture_meV_per_atom": 89}, "structure": {"cell": {"a": 5.86, "b": 5.934, "c": 6.752, "alpha": 89.61, "beta": 65.05, "gamma": 60.37}, "sites": [["Rh", "1a", 0, 0, 0], ["Nb", "1g", 0, 0.5, 0.5], ["Nb", "2i", 0.3776, 0.7775, 0.4853], ["S", "2i", 0.1635, 0.2406, 0.755], ["S", "2i", 0.155, 0.0835, 0.2554], ["S", "2i", 0.4983, 0.5896, 0.7765]], "relaxed_in": "r²SCAN", "before_relaxation": {"source": "a calculated one from the Alexandria database", "space_group": "P-1", "cell": {"a": 5.863, "b": 5.902, "c": 6.832, "alpha": 89.83, "beta": 65.19, "gamma": 60.31}, "sites": [["Rh", "1a", 0, 0, 0], ["Nb", "1g", 0, 0.5, 0.5], ["Nb", "2i", 0.3682, 0.7922, 0.4899], ["S", "2i", 0.1612, 0.2465, 0.7589], ["S", "2i", 0.1617, 0.0822, 0.2516], ["S", "2i", 0.4993, 0.5847, 0.7736]]}}, "notes_on_the_results": {"notes": ["Through its 6 S, Rh shares faces with 2 Nb, and corners with 12 Nb. Through its 6 S, Nb1 shares edges with 6 Nb, and corners with 6 Rh. Through its 6 S, Nb2 shares a face with 1 Rh, edges with 6 Nb, and corners with 3 Rh.", "The crystal lies 90 meV per atom above another structure of this formula, one built by analogy with a form of CoNb₃S₆, in space group P6_322. That structure has a formation energy of −1.193 eV per atom and 17.5 Å³ per atom, and is listed with 20 atoms in its primitive cell. On its own mesh of k-points, that structure's gap is zero in r²SCAN.", "No lower state came from starting with parallel or opposed spins.", "It has no gap, as the valence and conduction bands overlap, by at least 0.27 eV."]}, "run_times": {"relaxation_and_ground_state": ["The learned potential PET-MAD, first guess at the structure, which DFT may not use (10 atoms): 14 s on 4 vCPUs (AMD EPYC).", "r²SCAN single point (10 atoms, 60 k-points, spin-polarised): 21 s on 4 vCPUs (Intel Xeon).", "r²SCAN single point, 11 runs: from 6 s (10 atoms, 180 k-points, spin-polarised, light settings) to 40 s (20 atoms, 105 k-points, spin-polarised, light settings) on 16 vCPUs, summing to 3.4 min.", "r²SCAN relaxation (10 atoms, 294 k-points, 9 steps): 42 s on 16 vCPUs (Intel Xeon).", "r²SCAN single point with band energies, 3 runs (10 atoms, 294 k-points): from 10 s (bands at 45 k-points) to 29 s (bands at 654 k-points) on 16 vCPUs (Intel Xeon), summing to 59 s.", "Together these used 84 vCPU-minutes."]}}